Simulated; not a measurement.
{"formula": "Cr3C2", "space_group": "Pnma", "property": "the elastic constants, and the bulk, shear and Young's moduli", "method": {"name": "small strains, starting from the crystal as relaxed in revPBE", "program": "our DFT code", "run_in": "revPBE", "as_run": ["Our DFT code strained the relaxed crystal, in revPBE."], "in_general": "The cell is strained slightly along each independent direction, its atoms are relaxed, and the elastic constants are read from the stresses, in the ground state's own method and magnetic order. The moduli are Hill's means for a dense polycrystal at 0 K. They say how a perfect crystal gives at first, and nothing of when it yields or breaks. Our DFT code, VASP or ABINIT gives the forces and stresses, and our own scripts fit the constants to them. Outside our DFT code they also relax the atoms, and they correct VASP's stress for its cutoff."}, "notes": ["Our DFT code strained the relaxed crystal, in revPBE."], "structure": {"cell": {"a": 5.503, "b": 2.799, "c": 11.511}, "sites": [["Cr", "4c", 0.0168, 0.25, 0.0966], ["Cr", "4c", 0.186, 0.25, 0.7263], ["Cr", "4c", 0.3675, 0.25, 0.9315], ["C", "4c", 0.0993, 0.25, 0.2972], ["C", "4c", 0.2377, 0.25, 0.5485]], "relaxed_in": "revPBE", "starting_structure": "a measured one from the Crystallography Open Database"}, "values": {"bulk_modulus_in_GPa": 309, "shear_modulus_in_GPa": 166, "Young's_modulus_in_GPa": 422}, "notes_on_the_results": {"notes": ["Elastic constants in GPa (atoms relaxed under strains of about 2%, x along a and y in the plane of a and b): C₁₁ = 470, C₁₂ = 211, C₁₃ = 222, C₂₂ = 545, C₂₃ = 216, C₃₃ = 476, C₄₄ = 228, C₅₅ = 120, C₆₆ = 233.", "A polycrystal, by Hill's mean: bulk modulus 309 GPa, shear modulus 166 GPa, Young's modulus 422 GPa, Poisson's ratio 0.27."]}, "run_times": {"this_calculation": ["Our DFT code, revPBE relaxation in a fixed cell for the elastic constants, 6 runs (20 atoms, 1,728 k-points): from 2.8 min (6 steps) to 11 min (7 steps) on 16 vCPUs, summing to 35 min."]}}